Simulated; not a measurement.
{"formula": "LaZnSbO", "space_group": "P4/nmm", "property": "point defect", "of": {"defect": "O vacancy"}, "method": {"name": "HSE06 supercell at one k-point, with the atoms held where r²SCAN left them after a search in PBEsol, and corrected for its size", "program": "VASP 6.6.1, with our DFT code for the band gap and the permittivities, and pydefect 0.10.1 for the correction", "known_error": "Seven anion vacancies' levels were 0.5 eV from measured ones on average."}, "notes": ["Charges from +2 to 0 were calculated, in a supercell of 48 atoms whose images lie 9.5 Å apart. There, at one mean-value k-point, away from Γ, VASP relaxed five defect structures with PBEsol, and then, with r²SCAN, the best at each charge that the defect held. A relaxation stops, often at its first step in the second functional, once it is predicted to gain under 4 meV more in the first or 8 meV in the second, and that gain is counted. One that runs out of steps may have up to 50 meV left. The size correction (after Kumagai and Oba) uses a static permittivity of 24 to 26 by axis, from our DFT code's perturbation theory with r²SCAN. That functional gives this crystal a direct gap of only 0.20 eV, so the permittivity is a rough one, from a coarse k-mesh that avoids the points of high symmetry.", "The remaining notes are on the crystal's structure and ground state.", "With spin–orbit coupling a gap in r²SCAN is usually too narrow, so it needn't be nearer the real one than the gap without."], "caution": "Some of these results are doubtful; see the notes after them.", "structure": {"origin_choice": 2, "cell": {"a": 4.228, "c": 9.602}, "sites": [["La", "2c", 0.25, 0.25, 0.3796], ["Zn", "2a", 0.75, 0.25, 0], ["Sb", "2c", 0.25, 0.25, 0.8226], ["O", "2b", 0.75, 0.25, 0.5]], "relaxed_in": "r²SCAN", "starting_structure": "a calculated one from the Materials Project"}, "values": {"host_band_gap_eV": 0.58, "stable_charges": [1, 0], "further_charges_may_be_stable": true, "transition_levels": [{"charges": "+1/0", "above_valence_band_eV": null, "below_conduction_band_eV": null}]}, "ground_state": {"method": "r²SCAN", "program": "our DFT code", "energy_above_hull_meV_per_atom": 0, "magnetic_order": "none"}, "notes_on_the_results": {"notes": ["VASP then ran HSE06 on three of the defect's structures and on the perfect cell, with the atoms held. Those are the states that were stable in r²SCAN or might become so, and the hybrid hasn't tested any other charge. The valence-band top is the perfect cell's highest level, moved by r²SCAN's step from its k-point to the true top, and the gap of 0.6 eV is HSE06's by our DFT code. Spin–orbit coupling is left out, and may narrow that gap by up to a few tenths of an eV.", "As the Fermi level rises through the gap, the defect's charge goes from +1 to 0. (+1/0) isn't settled: at a charge of 0, a further electron may well be held like the one before it, but this method can't show by how much. It isn't known whether the defect can turn negative.", "Counting from the valence-band top, the study from r²SCAN's energies, in the same gap, has (+1/0) not settled.", "At a charge of +1, with one unpaired electron and 85% of the atoms' spin on four La, its 4 nearest La (at first 2.41 Å away) move about 0.15 Å outwards.", "These further numbers aren't settled. By HSE06's own states, at +2, +1 and 0, (+1/0) lies 0.22 eV inside the conduction band.", "The remaining notes are on the crystal's structure and ground state.", "In r²SCAN, a gap as narrow as this crystal's is often half the real one, or less."]}, "run_times": {"this_property": ["Our DFT code, r²SCAN single point (8 atoms, 64 k-points): 8 s on 4 vCPUs (Intel Xeon).", "Our DFT code, HSE06 single point (8 atoms, 147 k-points): 2.0 min on 16 vCPUs (Intel Xeon).", "Our DFT code, HSE06 single point with band energies, 5 runs (8 atoms, 147 k-points): from 2.5 min (bands at 5 k-points) to 4.9 min (bands at 9 k-points) on 16 vCPUs (Intel Xeon), summing to 19 min.", "Our DFT code, r²SCAN single point with band energies (8 atoms, 147 k-points, bands at 4 k-points): 11 s on 4 vCPUs (Intel Xeon).", "Our DFT code, r²SCAN DFPT permittivity and Born charges with their ground state (8 atoms, 75 k-points): 5.6 min on 4 vCPUs (Intel Xeon).", "Our DFT code, r²SCAN DFPT Γ-point phonons with their ground state (8 atoms, 75 k-points): 6.2 min on 16 vCPUs (Intel Xeon).", "pydefect, finite-size charge corrections, 7 runs: 2 to 3 s each on 4 vCPUs (AMD EPYC), summing to 19 s.", "Its runs, timed or not, include those on the perfect crystal, and the semilocal search for the defect's structures."]}}